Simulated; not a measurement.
{"formula": "Zr2IrSi", "space_group": "Amm2", "property": "Bader charges", "method": {"name": "r²SCAN, with Bader's analysis of the density", "program": "our DFT code", "known_error": "In our tests on over 100 crystals, our DFT code's and VASP's mean charges of an element differed by 0.01 e in the median, and by about 0.3 e at most, in perchlorates, where our DFT code's match a calculation with all the electrons."}, "notes": ["Sites are numbered by element in the order of the structure's list, and are given only where an element's atoms differ by 0.05 e or more.", "A Bader charge is not an oxidation state: in a salt it's usually smaller, and in an alloy it also counts how the atoms share the space.", "Our own script averages the atoms' charges, and gives any maximum of the density on a bond between two like atoms of a non-metal or metalloid to those atoms.", "Electrons between the atoms, as in an electride, count as an atom's unless the density has a maximum there.", "The values leave out spin–orbit coupling."], "values": {"mean_charges_e": {"Zr": 1.63, "Ir": -2.1, "Si": -1.16}, "charges_of_unlike_sites_e": {"Zr1": 1.57, "Zr2": 1.69}, "mean_basin_volumes_Å3": {"Zr": 14.1, "Ir": 25.4, "Si": 20.5}}, "structure": {"cell": {"a": 3.918, "b": 3.738, "c": 10.125}, "sites": [["Zr", "2a", 0, 0, 0], ["Zr", "2b", 0.5, 0, 0.2853], ["Ir", "2a", 0, 0, 0.7282], ["Si", "2b", 0.5, 0, 0.5652]], "relaxed_in": "r²SCAN", "starting_structure": "a calculated one from the Alexandria database"}, "ground_state": {"method": "r²SCAN", "program": "our DFT code", "energy_above_hull_meV_per_atom": 59, "magnetic_order": "none"}, "run_times": {"this_property": ["Our DFT code, r²SCAN single point with Bader charges (4 atoms, 2,880 k-points): 30 s on 4 vCPUs (AMD EPYC)."]}}